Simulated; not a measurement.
{"conductor": "Mo (bcc)", "space_group": "Im-3m (229)", "shape": "a free-standing (110) film", "atoms_in_the_bare_cut's_repeat": "Mo5", "nominal_thickness_nm_at_r²SCAN's_lattice": 1.12, "series": ["The (110) films of Mo (bcc)", "Conductors' bare films of about 1.15 nm in thickness"], "about": "The ballistic conductance counts the channels that are open along the current, with the atoms at rest. It's the most that this perfect periodic structure could pass, with ideal contacts, and isn't a resistivity: a real line conducts far less once it's longer than a mean free path, and roughness can scatter its surface's states most.", "method": "Plane-wave PAW DFT in VASP, in r²SCAN, PBEsol, RPBE and PBEsol+SOC, at 450 eV, with the datasets Mo_pv, about 15 Å of vacuum and no dipole correction. The structure is r²SCAN's, and in PBEsol and RPBE it's scaled evenly to that method's own bulk volume, without being relaxed again. PBEsol+SOC adds spin–orbit coupling to PBEsol's converged potential, without further self-consistency. The self-consistent run, which gives the work function, has a Gaussian smearing of 0.06 eV, and k-points that span 60 Å or more. In its fixed potential we took the bands and their slopes at 2330 k-points in r²SCAN, on a mesh that is 3 times as fine near the Fermi level. Our own script then continued each level linearly across its cell of that mesh, found the chemical potential at 300 K, and averaged the number of open channels over the electrons' energies. The bulk's values are calculated likewise, along the same direction. The nominal thickness is that of a layer that holds the conductor's atoms at the bulk's mean volume for an atom. The excess energy is at 0 K, over as much of the bulk crystal as its atoms make. 1 fΩ m² is 10⁻¹⁵ Ω m², and one quantum is 77.5 µS.", "structure_found_by": "It's a flat cut through the crystal. It keeps r²SCAN's bulk lattice along its plane, in the shortest repeat. PBEsol relaxed all its atoms, both as cut and from a shaken start with no symmetry. The shaken one ended no lower, to within 4 meV, so r²SCAN then relaxed the other. Longer repeats and other packings weren't searched, so it needn't be the lowest form, and a real film might reconstruct or break up. r²SCAN's relaxation has 0.1 eV of smearing, and k-points that span 40 Å or more. With those it also tried a start with parallel moments and one with mixed signs. No moment of 0.1 μB stayed that lowers the cell by 3 meV, so the final runs start with no spin.", "tests": "Our sums gave free electrons' exact conductance within 1% in one, two and three dimensions, but they can miscount at a node or a small gap, usually upwards, unless the mesh there is very fine. Several metals' bulk conductances are within about 1% of those that a second code, our DFT code, gave by another method, and CoSi's and CuAl2's within 3%. A finer mesh moved most tested bulks' by at most about 1%. In seven films, of Cu, Ru, Mo, NiAl, MoP, CoSi and NbAs, a cutoff of 600 eV, 5 Å more vacuum, denser k-points or a finer mesh for the bands moved r²SCAN's conductance by at most 1.1%, its excess energy by 0.4% and its work function by 0.03 eV (0.7%). ", "lab_check": "The conductance hasn't been checked against measurements. The work functions missed our check, on 24 clean faces of ten elements, in films of 1.5 nm or more, against Derry, Kern and Worth's recommended values (as arXiv:1902.07811 quotes them). On average r²SCAN's were 0.28 eV (5.9%) off, PBEsol's 0.20 eV (4.2%) and RPBE's 0.41 eV (8.7%), mostly too low, where our mark was 5%. Their changes between faces were 38 to 43% off, against a mark of 35%, though about 89% had the right sign.", "results": {"r²SCAN": {"ballistic_conductance_along": {"[1-1-1]": {"in_quanta_of_2e2_over_h_per_nm_of_width": 19.0, "per_area_of_the_cross_section_per_fOhm_m2": 1.32, "the_bulk's_per_fOhm_m2": 1.2, "over_the_bulk's": 1.1, "quanta_with_the_chemical_potential_shifted_by_eV": {"-0.2": 18.3, "-0.1": 18.3, "+0.1": 21.0, "+0.2": 24.2}, "conductivity_over_the_bulk's_if_all_states_had_one_lifetime": 0.936}, "[001]": {"in_quanta_of_2e2_over_h_per_nm_of_width": 19.5, "per_area_of_the_cross_section_per_fOhm_m2": 1.36, "the_bulk's_per_fOhm_m2": 1.23, "over_the_bulk's": 1.1, "quanta_with_the_chemical_potential_shifted_by_eV": {"-0.2": 19.1, "-0.1": 19.0, "+0.1": 21.6, "+0.2": 24.6}, "conductivity_over_the_bulk's_if_all_states_had_one_lifetime": 0.964}}, "density_of_states_at_the_chemical_potential_per_eV_and_atom_of_the_conductor": 0.663, "the_bulk's_density_of_states": 0.543, "work_function_eV": 4.51, "excess_energy_eV_per_atom": 0.533, "excess_energy_per_nominal_surface_J_m2": 3.03}, "PBEsol": {"lengths_scaled_by": 0.992, "ballistic_conductance_along": {"[1-1-1]": {"in_quanta_of_2e2_over_h_per_nm_of_width": 20.2, "per_area_of_the_cross_section_per_fOhm_m2": 1.42, "the_bulk's_per_fOhm_m2": 1.29, "over_the_bulk's": 1.1, "quanta_with_the_chemical_potential_shifted_by_eV": {"-0.2": 19.3, "-0.1": 19.5, "+0.1": 22.7, "+0.2": 25.6}, "conductivity_over_the_bulk's_if_all_states_had_one_lifetime": 0.918}, "[001]": {"in_quanta_of_2e2_over_h_per_nm_of_width": 20.4, "per_area_of_the_cross_section_per_fOhm_m2": 1.43, "the_bulk's_per_fOhm_m2": 1.31, "over_the_bulk's": 1.09, "quanta_with_the_chemical_potential_shifted_by_eV": {"-0.2": 19.9, "-0.1": 19.7, "+0.1": 22.9, "+0.2": 25.5}, "conductivity_over_the_bulk's_if_all_states_had_one_lifetime": 0.927}}, "density_of_states_at_the_chemical_potential_per_eV_and_atom_of_the_conductor": 0.728, "the_bulk's_density_of_states": 0.584, "work_function_eV": 4.6, "excess_energy_eV_per_atom": 0.543, "excess_energy_per_nominal_surface_J_m2": 3.14}, "RPBE": {"lengths_scaled_by": 1.0062, "ballistic_conductance_along": {"[1-1-1]": {"in_quanta_of_2e2_over_h_per_nm_of_width": 19.5, "per_area_of_the_cross_section_per_fOhm_m2": 1.34, "the_bulk's_per_fOhm_m2": 1.22, "over_the_bulk's": 1.1, "quanta_with_the_chemical_potential_shifted_by_eV": {"-0.2": 18.4, "-0.1": 18.6, "+0.1": 21.9, "+0.2": 24.9}, "conductivity_over_the_bulk's_if_all_states_had_one_lifetime": 0.919}, "[001]": {"in_quanta_of_2e2_over_h_per_nm_of_width": 19.7, "per_area_of_the_cross_section_per_fOhm_m2": 1.36, "the_bulk's_per_fOhm_m2": 1.25, "over_the_bulk's": 1.09, "quanta_with_the_chemical_potential_shifted_by_eV": {"-0.2": 19.1, "-0.1": 19.0, "+0.1": 22.1, "+0.2": 24.8}, "conductivity_over_the_bulk's_if_all_states_had_one_lifetime": 0.936}}, "density_of_states_at_the_chemical_potential_per_eV_and_atom_of_the_conductor": 0.75, "the_bulk's_density_of_states": 0.602, "work_function_eV": 4.33, "excess_energy_eV_per_atom": 0.471, "excess_energy_per_nominal_surface_J_m2": 2.65}, "PBEsol+SOC": {"lengths_scaled_by": 0.992, "ballistic_conductance_along": {"[1-1-1]": {"in_quanta_of_2e2_over_h_per_nm_of_width": 20.1, "per_area_of_the_cross_section_per_fOhm_m2": 1.4, "the_bulk's_per_fOhm_m2": 1.28, "over_the_bulk's": 1.1, "quanta_with_the_chemical_potential_shifted_by_eV": {"-0.2": 18.8, "-0.1": 19.1, "+0.1": 22.3, "+0.2": 25.2}, "conductivity_over_the_bulk's_if_all_states_had_one_lifetime": 0.906}, "[001]": {"in_quanta_of_2e2_over_h_per_nm_of_width": 19.9, "per_area_of_the_cross_section_per_fOhm_m2": 1.4, "the_bulk's_per_fOhm_m2": 1.3, "over_the_bulk's": 1.08, "quanta_with_the_chemical_potential_shifted_by_eV": {"-0.2": 19.0, "-0.1": 19.2, "+0.1": 22.3, "+0.2": 24.9}, "conductivity_over_the_bulk's_if_all_states_had_one_lifetime": 0.912}}, "density_of_states_at_the_chemical_potential_per_eV_and_atom_of_the_conductor": 0.733, "the_bulk's_density_of_states": 0.583}}, "agreement_on_the_conductance_per_area": {"[1-1-1]": {"range_across_methods_as_percent_of_their_mean": 7, "it_is": "above the bulk's in every method"}, "[001]": {"range_across_methods_as_percent_of_their_mean": 5, "it_is": "above the bulk's in every method"}}, "inside_the_film": {"about": "In r²SCAN. The shares of the conductance along [1-1-1] weigh each state by its projections on the atoms' spheres, which favour d orbitals.", "layers": 5, "spacings_of_the_top_layers_in_the_bulk_and_here_A": [[2.23, 2.12], [2.23, 2.243], [2.23, 2.243]], "percent_of_the_conductance_by_layer_from_the_top": [["Mo", 27.5], ["Mo", 14.3], ["Mo", 16.3], ["Mo", 14.3], ["Mo", 27.5]]}, "structure_in_r²SCAN": {"repeat_A": [[2.7315, 0.0, 0.0], [-0.9105, 2.5753, 0.0]], "currents'_directions": {"[1-1-1]": [1.0, 0.0, 0.0], "[001]": [0.577, 0.816, 0.0]}, "atoms_A": [["Mo", 0.0, 0.0, 7.588], ["Mo", 0.91, 1.288, 9.707], ["Mo", 0.0, 0.0, 11.95], ["Mo", 0.91, 1.288, 14.193], ["Mo", 0.0, 0.0, 16.312]]}, "run_times": ["r²SCAN relaxation of a bulk crystal, in VASP, 2 runs (1 atoms): 13 to 24 s each on 16 vCPUs (AMD EPYC).", "r²SCAN bands of a bulk crystal, in VASP (1 atoms): 185 s on 16 vCPUs (AMD EPYC).", "PBEsol relaxation of a bulk crystal, in VASP, 2 runs (1 atoms): 6 to 12 s each on 16 vCPUs (AMD EPYC).", "PBEsol bands of a bulk crystal, in VASP (1 atoms): 104 s on 16 vCPUs (AMD EPYC).", "RPBE relaxation of a bulk crystal, in VASP, 2 runs (1 atoms): 9 to 10 s each on 16 vCPUs (AMD EPYC).", "RPBE bands of a bulk crystal, in VASP (1 atoms): 79 s on 16 vCPUs (AMD EPYC).", "PBEsol bands with spin–orbit coupling of a bulk crystal, in VASP (1 atoms): 336 s on 16 vCPUs (AMD EPYC).", "PBEsol relaxation of a film, in VASP, 2 runs (5 atoms): 96 to 182 s each on 16 vCPUs (AMD EPYC).", "r²SCAN relaxation of a film, in VASP (5 atoms): 248 s on 16 vCPUs (AMD EPYC).", "r²SCAN single point of a film, in VASP, 2 runs (5 atoms): 322 to 334 s each on 16 vCPUs (AMD EPYC).", "r²SCAN bands of a film, in VASP (5 atoms): 3,107 s on 16 vCPUs (Intel Xeon).", "r²SCAN single point of a bulk crystal, in VASP (1 atoms): 61 s on 16 vCPUs (AMD EPYC).", "PBEsol bands of a film, in VASP (5 atoms): 1,406 s on 16 vCPUs (AMD EPYC).", "PBEsol single point of a bulk crystal, in VASP (1 atoms): 27 s on 16 vCPUs (AMD EPYC).", "RPBE bands of a film, in VASP (5 atoms): 1,690 s on 16 vCPUs (AMD EPYC).", "RPBE single point of a bulk crystal, in VASP (1 atoms): 32 s on 16 vCPUs (AMD EPYC).", "PBEsol bands with spin–orbit coupling of a film, in VASP (5 atoms): 6,919 s on 16 vCPUs (AMD EPYC)."]}